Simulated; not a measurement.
{"formula": "LuNbO4", "space_group": "C2/c", "property": "point defect", "of": {"defect": "F on O's site", "site": ["O", "8f", 0.1651, 0.2881, 0.6631]}, "method": {"name": "HSE06 supercell at one k-point, with the atoms held where r²SCAN left them after a search in PBEsol, and corrected for its size", "program": "VASP 6.6.1, with our DFT code for the band gap and the permittivities, and pydefect 0.10.1 for the correction", "known_error": "Twenty donors' levels were 0.13 eV from measured ones on average, but the eight deeper than 0.1 eV were 0.3 off and the worst 1.2."}, "notes": ["A charge more negative than −1 would be unusual for this defect, and isn't counted. Its last electrons may be trapped on the host's atoms beside it.", "Only the nearest neighbours are listed, so longer bonds may be left out.", "In such a compound of Nb, HSE06's gap may be too wide as well as too narrow, and the levels' depths err with it.", "The remaining notes are on the crystal's structure and ground state.", "In a wide-gap oxide of Ti, V, Nb, Ta, Mo or W, the gap in r²SCAN is typically 0 to 15% below the measured edge of absorption, by our tests."], "caution": "Some of these results are doubtful; see the notes after them.", "structure": {"cell": {"a": 7.014, "b": 10.833, "c": 5.054, "beta": 132.17}, "sites": [["Lu", "4e", 0, 0.1282, 0.25], ["Nb", "4e", 0, 0.6097, 0.25], ["O", "8f", 0.1651, 0.2881, 0.6631], ["O", "8f", 0.2499, 0.0324, 0.793]], "relaxed_in": "r²SCAN", "starting_structure": "a calculated one from the Materials Project"}, "values": {"host_band_gap_eV": 5.23, "stable_charges": [1, 0], "further_charges_may_be_stable": true, "transition_levels": [{"charges": "+1/0", "above_valence_band_eV": 3.93, "below_conduction_band_eV": 1.3}]}, "ground_state": {"method": "r²SCAN", "program": "our DFT code", "energy_above_hull_meV_per_atom": 0, "magnetic_order": "none"}, "notes_on_the_results": {"notes": ["Charges from +1 to −3 were calculated, in a supercell of 60 atoms whose images lie 9.7 Å apart. There, at one mean-value k-point, away from Γ, VASP relaxed 17 defect structures with PBEsol, and then, with r²SCAN, the best at each charge that the defect held. A relaxation stops, often at its first step in the second functional, once it is predicted to gain under 4 meV more in the first or 8 meV in the second, and that gain is counted. One that runs out of steps may have up to 50 meV left. The size correction (after Kumagai and Oba) uses a static permittivity of 14 to 30 by axis. Of two sites it is on the one that is lowest at a charge of +1, by 0.11 eV in PBEsol. Its other charges were started only there, and on another site its levels may differ.", "VASP then ran HSE06 on four of the defect's structures and on the perfect cell, with the atoms held. Those are the states that were stable in r²SCAN or might become so, and the hybrid hasn't tested any other charge. The valence-band top is the perfect cell's highest level, moved by r²SCAN's step from its k-point to the true top, and the gap of 5.2 eV is HSE06's by our DFT code.", "The study in r²SCAN has these doubts. At a charge of −2, but for the move of the conduction-band bottom to HSE06's, electrons are bound hardly more deeply than in the perfect crystal, if at all, and may lie on the host. So that charge isn't counted. Whether a charge more negative than 0 is stable isn't known, since that turns on an energy that this method can't give. The hybrid ran only on its structures, so a level beside a charge of −2 isn't settled here either.", "At a charge of −1 it was run only without spin, between two states that have spin. So a lower state there may have been missed, and the level that skips it isn't settled.", "As the Fermi level rises through the gap, the defect's charge seems to go from +1 to 0, then −2. (+1/0) lies 3.93 eV above the valence-band top and 1.30 eV below the conduction-band bottom. (0/−2) isn't settled, and came out 4.59 eV above the valence-band top and 0.64 eV below the conduction-band bottom. It takes more than one electron at once, but there the charge −1 lies 0.05 eV higher, so near that a negative U isn't shown.", "Counting from the valence-band top, the study from r²SCAN's energies, in the same gap, has (+1/0) at 4.03 eV; (0/−2) at 4.50 eV. Not all of that study's levels are settled.", "At a charge of +1, it has 1 Nb at 2.08 Å and 2 Lu at 2.35 to 2.38 Å, where O had 1 Nb at 1.86 Å and 2 Lu at 2.27 to 2.33 Å. At a charge of 0, with one unpaired electron and 90% of the atoms' spin on one Nb, it has 1 Nb at 2.11 Å and 2 Lu at 2.29 to 2.33 Å, where O had 1 Nb at 1.86 Å and 2 Lu at 2.27 to 2.33 Å. At a charge of −2, with one unpaired electron and 77% of the atoms' spin on two Nb, it has 2 Lu at 2.28 to 2.43 Å, 1 Nb at 2.32 Å and 4 O at 2.62 to 2.72 Å, where O had 1 Nb at 1.86 Å, 2 Lu at 2.27 to 2.33 Å and 4 O at 2.69 to 2.73 Å."]}, "run_times": {"this_property": ["Our DFT code, r²SCAN single point (12 atoms, 75 k-points): 7 s on 4 vCPUs (AMD EPYC).", "Our DFT code, HSE06 single point with band energies (12 atoms, 45 k-points, bands at 6 k-points): 54 s on 16 vCPUs (AMD EPYC).", "Our DFT code, r²SCAN single point with band energies (12 atoms, 128 k-points, bands at 4 k-points): 8 s on 4 vCPUs (AMD EPYC).", "Our DFT code, r²SCAN DFPT Γ-point phonons, permittivity and Born charges with their ground state (12 atoms, 75 k-points, further k-points of its own for the field's response): 22 s on 16 vCPUs (AMD EPYC).", "pydefect, finite-size charge corrections, 21 runs: 2 to 4 s each on 4 vCPUs, summing to 49 s.", "Its runs, timed or not, include those on the perfect crystal, and the semilocal search for the defect's structures."]}}